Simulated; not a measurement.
{"formula": "Cd3UO6", "space_group": "R-3", "property": "effective masses", "method": {"name": "r²SCAN without spin–orbit coupling or phonons, as the bare bands' conductivity masses, averaged over each edge's carriers at 300 K", "program": "The DFT code and BoltzTraP2 26.3.1"}, "notes": ["A carrier's mass is the harmonic mean over directions.", "The distance to the next band is the least at one k-point, among the states within 0.1 eV of the edge.", "A density-of-states mass gives the effective density of states at 300 K, and can lie under the conductivity mass where a band isn't parabolic.", "Values are capped at 50 mₑ. A heavier mass is only rough, and the interpolation's noise can make it far too light.", "In reality an actinide's 5f bands are much changed by spin–orbit coupling and by correlation, which are left out, so the figures for any edge that is made of them are only a rough guide.", "Coordinates of k are in the reciprocal axes of the conventional cell.", "The remaining notes are on the crystal's structure and ground state.", "Where empty 5f levels set the gap, that in r²SCAN can be far narrower than a hybrid functional's, and we haven't tested it against measurement.", "With spin–orbit coupling a gap in r²SCAN is usually too narrow, so it needn't be nearer the real one than the gap without."], "caution": "Some of these results are doubtful; see the notes after them.", "values": {"electron_mass_mₑ": "over 50", "electron_masses_by_direction_mₑ": {"in the ab plane": "over 50", "along c": "over 50"}, "electron_density_of_states_mass_mₑ": 39, "effective_density_of_conduction_states_at_300_K_per_cm3": 6.2e+21, "conduction_bottom_at": "zone-boundary point k = (0.5, 0, 0.5)", "distance_to_the_next_conduction_band_eV": 0.12, "hole_mass_mₑ": 4.7, "hole_masses_by_direction_mₑ": {"in the ab plane": 3.9, "along c": 8.4}, "hole_density_of_states_mass_mₑ": 14, "effective_density_of_valence_states_at_300_K_per_cm3": 1.3e+21, "valence_top_at": "near k = (0.54, −0.12, 0.21)", "distance_to_the_next_valence_band_eV": 0.0}, "structure": {"cell": {"a": 9.481, "c": 11.193}, "sites": [["Cd", "18f", 0.0399, 0.2691, 0.2098], ["U", "3a", 0, 0, 0], ["U", "3b", 0, 0, 0.5], ["O", "18f", 0.0212, 0.1842, 0.886], ["O", "18f", 0.0242, 0.198, 0.4006]], "relaxed_in": "r²SCAN", "starting_structure": "a calculated one from the Alexandria database"}, "ground_state": {"method": "r²SCAN", "program": "dft", "energy_above_hull_meV_per_atom": 17, "magnetic_order": "none"}, "notes_on_the_results": {"notes": ["The conduction band comes within 0.02 eV of its bottom at a point near k = (0.54, −0.12, 0.21) too.", "Electrons, whose edge lies at the zone-boundary point k = (0.5, 0, 0.5): 1400 mₑ in the ab plane and 2900 along c, with a harmonic mean of 1700. Their band comes within 0.02 eV of that edge at a point near k = (0.54, −0.12, 0.21), where the gap counts as direct. Their density-of-states mass, with all bands and valleys, is 39.4 mₑ. At the edge's own wavevector, the next band lies 0.14 eV higher. Among the states within 0.1 eV of the edge, that vertical distance falls to about 0.12 eV.", "HSE06 puts the conduction bottom near k = (0.25, 0.25, 0), so the electrons' masses may differ from these.", "HSE06 puts the valence top near k = (0.25, 0.25, 0), so the holes' masses may differ from these."], "on_the_method": {"known_error": "We have no test on bands as narrow as its electrons' and holes', whose masses depend strongly on the functional, and whose real carriers often hop as small polarons."}}, "run_times": {"this_property": ["r²SCAN single point with band energies, 5 runs (20 atoms, 32 k-points): from 5 s (bands at 35 k-points) to 31 s (bands at 320 k-points) on 16 vCPUs (AMD EPYC), summing to 97 s.", "r²SCAN single point with band energies (20 atoms, 32 k-points, bands at 1 k-point): 7 s on 4 vCPUs (AMD EPYC).", "BoltzTraP2, band interpolation and Boltzmann transport (20 atoms, 10 bands, 532 irreducible k-points): 7 s on 4 vCPUs (AMD EPYC).", "Together these used 27 vCPU-minutes."]}}